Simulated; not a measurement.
{"formula": "Ba2RuIrSi2", "space_group": "P-4m2", "property": "plasma frequency and Fermi velocity", "method": {"name": "r²SCAN+rVV10", "program": "The DFT code and BoltzTraP2 26.3.1", "known_error": "In our tests on 28 metals, its plasma frequencies missed the measured ones by 13% in the median and were mostly too high, most of all in the magnets Fe and FeSn, at 1.7 and 2.6 times the measured."}, "notes": ["BoltzTraP2 interpolated the bands from 126 irreducible k-points. The sums over the Fermi surface are at 300 K, without spin–orbit coupling. The plasma frequency is Drude's, unscreened. All electrons are taken to have one mean free path λ, which isn't calculated. Correlations that make electrons heavier are left out.", "These are the figures of the magnetic order that is given, and can change much with that order.", "The remaining notes are on the crystal's structure and ground state.", "r²SCAN+rVV10 can give a metal moments that are too large, or that the real one lacks, and can choose the wrong order."], "values": {"plasma_frequency_eV": 2.45, "rms_fermi_velocity_1e5_m_per_s": 3.79, "resistivity_times_mean_free_path_1e-16_ohm_m2": 32.4, "lowest_plasma_frequency_eV": 2.36, "highest_plasma_frequency_eV": 2.49, "resistivity_times_mean_free_path_along_best_axis_1e-16_ohm_m2": 31.5, "resistivity_times_mean_free_path_along_worst_axis_1e-16_ohm_m2": 34.5, "spin_polarisation_of_current_percent": 53}, "structure": {"cell": {"a": 4.198, "c": 9.465}, "sites": [["Ba", "2g", 0, 0.5, 0.2906], ["Ru", "1a", 0, 0, 0], ["Ir", "1b", 0.5, 0.5, 0], ["Si", "2g", 0, 0.5, 0.8828]], "relaxed_in": "r²SCAN+rVV10", "starting_structure": "a calculated one from the Open Quantum Materials Database"}, "ground_state": {"method": "r²SCAN+rVV10", "program": "dft", "energy_above_hull_meV_per_atom": 0, "magnetic_order": "ferromagnetic", "kind_of_order_is_decided_in_this_method": false}, "notes_on_the_results": {"notes": ["The plasma frequency is 2.49 eV in the ab plane and 2.36 along c, with a root mean square of 2.45.", "The resistivity times λ is 31.5 × 10⁻¹⁶ Ω m² in the ab plane and 34.5 along c, with a harmonic mean of 32.4.", "The mean plasma frequency is 2.14 eV for the majority spin and 1.19 eV for the minority spin, which add in squares. In these sums the two spins have 0.32 and 0.12 states per eV and atom, with root-mean-square velocities of 3.89 and 3.51 × 10⁵ m/s. With one relaxation time, the current's spin polarisation is 53%, in favour of the majority spin."]}, "run_times": {"this_property": ["r²SCAN+rVV10 single point with band energies, 3 runs (6 atoms, 576 k-points, spin-polarised): from 15 s (bands at 56 k-points) to 36 s (bands at 320 k-points) on 16 vCPUs (AMD EPYC), summing to 72 s.", "BoltzTraP2, band interpolation and Boltzmann transport, 2 runs (6 atoms, 9 bands): 5 s (56 irreducible k-points) and 5 s (126 irreducible k-points) on 4 vCPUs (AMD EPYC).", "Together these used 20 vCPU-minutes."]}}